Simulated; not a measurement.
{"film": "amorphous In–Ga–Zn oxide (In:Ga:Zn = 3:1:1)", "defect": "one added H", "method": "Plane-wave PAW DFT in VASP 6.6.1, with the potentials In_d, Ga_d_GW, Zn, O and H, at 450 eV, in a periodic amorphous cell of about 72 metal atoms, made self-consistent at the one k-point (¼, ¼, ¼). Each run begins with a rough one in PBEsol, which in a charged cell gives a BRMIX warning, as it starts from neutral atoms. Every run is a single point at a structure that r²SCAN relaxed in our DFT code, in a cell that a learned potential had quenched. A defect's structure is a minimum from a search about one site. It needn't be the lowest there, nor its charge the stable one. The cell has one defect for about 100 O, and a uniform background cancels any charge. Its O are matched to the perfect film's by the least movement, which also names any vacant site, and a distance from the defect is from the nearest of that site and its H. r²SCAN and LAK are meta-GGAs, and HSE06 is a screened hybrid. A quadrupole coupling, as NMR sees it, is C_Q = eQV_zz/h, where V_zz is the largest principal value in size of the electric field gradient at the nucleus, with the atoms at rest and no spin. η is that tensor's asymmetry, from 0 to 1, and near 1 the sign of C_Q means little. Q is 2.85783 for ²H, −25.58 for ¹⁷O, 772 for ¹¹⁵In, 107 for ⁷¹Ga and 122 for ⁶⁷Zn, in mb (Pyykkö, Mol. Phys. 116, 1328, 2018), the last good to 8%. The cores are frozen, so their polarisation is left out. The atoms described are any H, any hydroxyl's O, the nearest metal to any H on metal and, where electrons are trapped, the nearby metal or pair of metals whose spheres gain most s electrons in r²SCAN. Beside an H, those must also match the metals that hold the electrons in our DFT code. If that leaves no O or no metal, the most changed one is added, which is that within 4 Å whose 1s level the defect moves most, up or down. In, Ga and Zn count as bonded to O within 2.65, 2.35 and 2.5 Å, and to H within 2.45, 2.2 and 2.25, and H to O within 1.3.", "film's_making": "The film is modelled by 8 cubic, periodic and stoichiometric cells of 168 atoms, with no surface and no hydrogen of their own. A learned potential cooled each from a melt, at 10 K/ps from 1,900 to 700 K, at no pressure. r²SCAN relaxed the cells to zero pressure, though a cube keeps a shear stress of about 1 GPa, and aged them: it put a vacancy (neutral, and +2) or a proton at each O, or a hydride beside each metal atom, relaxed, undid that and relaxed again, and kept any form that was over 0.04 eV lower with no O–O or metal–metal bond. A wider search can still find lower ones. A sputtered or ALD film isn't made so, and its structure may differ.", "known_errors": "Against PySCF's r²SCAN with all electrons in 11 small molecules, the gradients at In, Ga and Zn were on average 10 to 12% too small with the usual potentials, and 2 to 4% with semicore ones, which free the next s and p shells. With either they were about 4% too small at O, and 3% too large at H. In four cells of amorphous InGaZnO₄, semicore potentials raised In's by 10%, Ga's by 9% and Zn's by 4%. No value here is corrected for that. In five defects' cells with the usual potentials, a cutoff of 600 eV or four k-points moved an element's in r²SCAN by under 1% on average. No larger cell was tried, and no second code has repeated a film.", "lab_check": "Against seven measured couplings of Zn, Ga and O in crystalline oxides and hydroxides, r²SCAN's median miss was 20%, which misses our bar of 15%, LAK's 20% and HSE06's 18%. r²SCAN's were 20 to 26% too small at three Ga, 43% at the one Zn, and up to 17% too large at three O. With semicore potentials, which we tried afterwards, its median miss was 18%. We found none at In or H, or in a film.", "series": "Quadrupole couplings: added H atoms in amorphous In–Ga–Zn oxide (In:Ga:Zn = 3:1:1)", "cell": {"name": "cell 7, site 113", "atoms_with_no_defect": "In42 Ga14 Zn14 O98", "side_Å": 12.91, "film's_density_g/cm³": 6.27}, "charge": "+1", "hydrogen_is": "a hydroxyl", "atoms_within_4_Å_of_the_defect_or_described_below,_by_their_numbers_in_this_cell,_xyz_in_Å": "H 168: 0.00 0.00 0.00; O 87: 0.74 -0.23 0.61; O 109: -1.39 0.13 -1.39; Ga 49: -0.13 -0.82 2.30; O 79: -1.47 -1.87 0.89; In 36: 0.29 0.05 -2.63; In 6: 2.62 0.72 -0.03; O 156: 1.48 1.61 -1.64; O 113: 1.27 -1.64 -1.81; Zn 62: -2.72 -0.69 -0.18; In 2: 1.72 -2.50 0.17; O 134: -1.39 0.42 2.83; O 90: -0.32 3.33 0.80; O 167: 1.35 -2.22 2.31; O 125: 1.22 0.09 3.47; Zn 61: -1.34 -3.42 -0.28; O 100: 3.51 -1.20 0.11; In 4: 0.69 3.58 -1.01; In 1: -2.43 1.56 -2.55", "nuclei": [{"nucleus": "²H of atom 168", "is": "a hydroxyl's H", "neighbours_(and_how_many_O_each_metal_has)": "nearest O at 0.982 and 1.97 Å; its O has Ga at 1.99 Å (6 O), In at 2.21 Å (5 O), In at 2.51 Å (6 O)", "C_Q_MHz": {"r²SCAN": 0.242, "LAK": 0.241, "HSE06": 0.243}, "η": {"r²SCAN": 0.1, "LAK": 0.1, "HSE06": 0.1}}, {"nucleus": "¹⁷O of atom 87", "is": "a hydroxyl's O", "neighbours_(and_how_many_O_each_metal_has)": "Ga at 1.99 Å (6 O), In at 2.21 Å (5 O), In at 2.51 Å (6 O); H at 0.982 Å", "from_the_defect_Å": 0.98, "in_the_perfect_film": "Ga at 1.85 Å (5 O), In at 2.09 Å (5 O), In at 2.21 Å (6 O)", "moved_from_there_Å": 0.31, "in_the_perfect_film_in_r²SCAN": {"C_Q_MHz": 4.23, "η": 0.67}, "C_Q_MHz": {"r²SCAN": 5.32, "LAK": -5.41, "HSE06": 5.45}, "η": {"r²SCAN": 0.94, "LAK": 0.93, "HSE06": 0.9}}, {"nucleus": "⁶⁷Zn of atom 61", "is": "the most changed metal within 4 Å", "neighbours": "O at 1.90, 1.91 and 1.94 Å; nearest metal In at 2.97 Å", "from_the_defect_Å": 3.68, "in_the_perfect_film": "O at 1.90, 1.92, 1.97 and 2.29 Å; nearest metal In at 2.87 Å", "moved_from_there_Å": 0.29, "in_the_perfect_film_in_r²SCAN": {"C_Q_MHz": 37.8, "η": 0.25}, "C_Q_MHz": {"r²SCAN": 48.1, "LAK": 49.1, "HSE06": 48.7}, "η": {"r²SCAN": 0.16, "LAK": 0.16, "HSE06": 0.17}}], "other_atoms_within_4_Å": {"columns": "the atom (and its neighbours), its distance from the defect in Å, C_Q in MHz in the perfect film in r²SCAN, the same here in r²SCAN, LAK and HSE06, and η here in r²SCAN", "rows": ["O 109 (In2Zn) 1.97 4.69 4.18 -3.77 4.51 0.96", "Ga 49 (6 O, was 5 O) 2.45 -28.7 -19.2 -19.5 -19.9 0.33", "O 79 (InGaZn2) 2.54 -1.81 -1.82 -1.80 -1.80 0.80", "In 36 (5 O) 2.64 274 274 271 292 0.70", "In 6 (5 O) 2.72 152 -150 -149 -160 0.30", "O 156 (In4) 2.73 -1.79 2.08 -2.04 2.16 0.99", "O 113 (In2Ga) 2.75 5.33 5.73 5.34 6.01 0.25", "Zn 62 (4 O) 2.81 13.4 11.8 12.1 12.1 0.75", "In 2 (6 O) 3.04 189 173 173 182 0.49", "O 134 (InGaZn2, was InGaZn) 3.18 -4.54 -3.92 -3.72 -4.07 0.59", "O 90 (In2Zn) 3.44 5.42 5.51 5.11 5.77 0.50", "O 167 (InGa3) 3.47 -2.03 -2.85 -2.74 -2.93 0.67", "O 125 (In2Ga2) 3.68 1.69 2.82 2.60 3.00 0.29", "O 100 (In3Zn) 3.71 2.15 2.72 2.49 2.93 0.56", "In 4 (5 O) 3.78 -328 -322 -318 -344 0.48", "In 1 (6 O) 3.85 286 267 265 281 0.79"]}, "run_times": ["r²SCAN ground state, with core levels and field gradients, in VASP, 2 runs (168 to 169 atoms): 542 to 625 s each on 16 vCPUs (AMD EPYC, Intel Xeon).", "LAK ground state, with core levels and field gradients, in VASP (169 atoms): 919 s on 16 vCPUs (AMD EPYC).", "HSE06 ground state, with core levels and field gradients, in VASP (169 atoms): 3,739 s on 16 vCPUs (Intel Xeon)."]}